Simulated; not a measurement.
{"formula": "AgInTeSe", "space_group": "Cc", "property": "point defect", "of": {"defect": "Mg on In's site"}, "method": {"name": "HSE06 supercell at one k-point, with the atoms held where r²SCAN+rVV10 left them after a search in PBEsol, and corrected for its size", "program": "VASP 6.6.1, with our DFT code for the band gap and the permittivities, and pydefect 0.10.1 for the correction"}, "notes": ["Charges from +1 to −1 were calculated, in a supercell of 48 atoms whose images lie 11.7 Å apart. There, at one mean-value k-point, away from Γ, VASP relaxed eight defect structures with PBEsol, and then, with r²SCAN+rVV10, the best at each charge that the defect held. A relaxation stops, often at its first step in the second functional, once it is predicted to gain under 4 meV more in the first or 8 meV in the second, and that gain is counted. One that runs out of steps may have up to 50 meV left. The size correction (after Kumagai and Oba) uses a static permittivity of 10.3 to 11.2 by axis, from our DFT code's perturbation theory with r²SCAN. That functional gives this crystal a direct gap of only 0.48 eV, so the permittivity is a rough one, from a coarse k-mesh that avoids the points of high symmetry.", "Only the nearest neighbours are listed, so longer bonds may be left out.", "A shallow level's depth isn't the hybrid's own, since the model takes its mass and permittivity from the study in r²SCAN.", "The remaining notes are on the crystal's structure and ground state.", "r²SCAN+rVV10 puts Cu's and Ag's filled d levels too high, so such a compound's gap is typically 0.6 to 1.1 eV too narrow, and can close.", "With spin–orbit coupling a gap in r²SCAN+rVV10 is usually too narrow, so it needn't be nearer the real one than the gap without."], "caution": "Some of these results are doubtful; see the notes after them.", "structure": {"cell": {"a": 8.888, "b": 8.899, "c": 7.527, "beta": 125.23}, "sites": [["Ag", "4a", 0, 0.1396, 0], ["In", "4a", 0.0198, 0.383, 0.4984], ["Te", "4a", 0.135, 0.1214, 0.7482], ["Se", "4a", 0.1362, 0.3796, 0.2495]], "relaxed_in": "r²SCAN+rVV10", "starting_structure": "a calculated one from the Open Quantum Materials Database"}, "values": {"host_band_gap_eV": 0.92, "stable_charges": [0, -1], "transition_levels": [{"charges": "0/-1", "above_valence_band_eV": 0.04, "below_conduction_band_eV": 0.88, "kind": "shallow acceptor"}]}, "ground_state": {"method": "r²SCAN+rVV10", "program": "our DFT code", "energy_above_hull_meV_per_atom": 7, "magnetic_order": "none"}, "notes_on_the_results": {"notes": ["VASP then ran HSE06 on two of the defect's structures and on the perfect cell, with the atoms held. Those are the states that were stable in r²SCAN or might become so, and the hybrid hasn't tested any other charge. The valence-band top is the perfect cell's highest level, moved by r²SCAN's step from its k-point to the true top, and the gap of 0.9 eV is HSE06's by our DFT code. These values leave out spin–orbit coupling, which narrows the ground state's gap by 0.10 eV.", "As the Fermi level rises through the gap, the defect's charge goes from 0 to −1. (0/−1) is shallow: no deeper state of its hole was found, and a hydrogen-like model with a calculated band mass of 0.37 free-electron masses binds it by roughly 0.045 eV. No positive state was found to be stable in the gap.", "Counting from the valence-band top, the study from r²SCAN+rVV10's energies, in the same gap, has (0/−1) shallow, about 0.045 eV from the valence-band top by a hydrogen-like model.", "At a charge of −1, it has 2 Se at 2.55 Å and 2 Te at 2.77 Å, where In had 2 Se at 2.61 Å and 2 Te at 2.79 Å.", "In HSE06 some of the charge is in a band at a charge of 0, so that state is left out.", "These further numbers aren't settled. A state at a charge of 0 isn't counted, since some of the charge is in a band. If it is counted, then by HSE06's own states, at 0 and −1, (0/−1) lies 0.02 eV above the valence-band top. The energy of so spread a hole depends on the cell. At its one k-point, the perfect crystal's highest filled level lies 0.23 eV below the valence-band top, and the hole gains up to 0.09 eV by exchange with itself."], "on_the_method": {"known_error": "Only two deep acceptors' levels were checked, which were 0.06 and 0.13 eV deeper than measured."}}, "run_times": {"this_property": ["Our DFT code, r²SCAN single point, 2 runs (8 atoms): 12 s (36 k-points) and 30 s (180 k-points) on 4 vCPUs (AMD EPYC).", "Our DFT code, r²SCAN single point with band energies (8 atoms, 100 k-points, bands at 146 k-points): 18 s on 16 vCPUs (AMD EPYC).", "Our DFT code, r²SCAN single point with band energies (8 atoms, 100 k-points, bands at 5 k-points): 19 s on 4 vCPUs (AMD EPYC).", "Our DFT code, HSE06 single point with band energies (8 atoms, 75 k-points, bands at 1 k-point): 2.7 min on 16 vCPUs (AMD EPYC).", "Our DFT code, HSE06 single point (8 atoms, 75 k-points): 2.3 min on 16 vCPUs (AMD EPYC).", "Our DFT code, r²SCAN single point with band energies (8 atoms, 75 k-points, bands at 4 k-points): 14 s on 4 vCPUs (AMD EPYC).", "Our DFT code, r²SCAN DFPT permittivity and Born charges with their ground state (8 atoms, 32 k-points): 2.3 min on 16 vCPUs (AMD EPYC).", "Our DFT code, r²SCAN DFPT Γ-point phonons with their ground state (8 atoms, 32 k-points): 12 min on 16 vCPUs (AMD EPYC).", "pydefect, finite-size charge corrections, 8 runs: 2 to 3 s each on 4 vCPUs (AMD EPYC), summing to 18 s.", "Its runs, timed or not, include those on the perfect crystal, and the semilocal search for the defect's structures."]}}